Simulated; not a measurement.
{"formula": "Ca3PuO6", "space_group": "R-3", "property": "magnetic ground state among collinear orders", "method": {"name": "r²SCAN", "program": "dft", "known_error": "On compounds of Ce, Yb and the actinides in our tests, it told rightly whether a magnet has a net moment or is an antiferromagnet in 29 of 41, and gave moments to 30 of 43 that have no magnetic order."}, "notes": ["The moments are spins alone, and a site's is that within a sphere whose radius is about 0.4 of its atom's shortest bond.", "A label such as Pu1 counts that element's sites, in the structure's order.", "The values with spin–orbit coupling rest on a further run, with no atom moved and the spins started along c. All the others leave it out. A small change in an actinide's spin doesn't show that the coupling matters little.", "A partly filled 5f shell has several states in r²SCAN, and a calculation can end in one that is up to 0.1 eV per atom above the lowest, with another gap and another ranking of the magnetic orders.", "The moments on plutonium are the spins alone, without the orbital moment, which opposes the spin and is usually as large or larger. The real moments on plutonium, and their order, may be quite different, or they may vanish.", "r²SCAN puts the filled 5f levels of plutonium too high and the empty ones too low, so the real gap may be much wider than r²SCAN's, as it was by 1.5 to 2 eV in our tests of three dioxides."], "caution": "Some of these results are doubtful; see the notes after them.", "values": {"magnetic_order": "ferromagnetic", "kind_of_order_is_decided_in_this_method": false, "net_moment_μB_per_formula_unit": 2.0, "magnetisation_T": 0.16, "site_moments_μB": {"Pu1": 2.04, "Pu2": 2.06, "O1": -0.07, "O2": -0.07}, "with_spin_orbit": {"sizes_of_spin_moments_μB": {"Pu": {"from": 0.0, "to": 1.87}}, "net_spin_moment_μB_per_formula_unit": 0.93}, "without_it_on_the_same_k_points": {"sizes_of_spin_moments_μB": {"Pu": 2.05}, "net_spin_moment_μB_per_formula_unit": 2.0}, "list_of_orders_from_another_structure_or_filling": [{"order": "spins opposed in none of the Pu1–Pu2 pairs at 5.67 Å and 2/3 at 5.84 Å", "energy_meV_per_magnetic_atom": 0.0}, {"order": "parallel spins", "energy_meV_per_magnetic_atom": 0}, {"order": "spins opposed in half of the Pu1–Pu2 pairs at 5.67 Å and half at 5.84 Å", "energy_meV_per_magnetic_atom": 0.0}, {"order": "spins opposed in all of the Pu1–Pu2 pairs at 5.67 Å and 1/3 at 5.84 Å", "energy_meV_per_magnetic_atom": 0.2}]}, "structure": {"cell": {"a": 9.575, "c": 11.341}, "sites": [["Ca", "18f", 0.0391, 0.2675, 0.2099], ["Pu", "3a", 0, 0, 0], ["Pu", "3b", 0, 0, 0.5], ["O", "18f", 0.0264, 0.1803, 0.8869], ["O", "18f", 0.029, 0.198, 0.4055]], "relaxed_in": "r²SCAN", "starting_structure": "a calculated one from the Alexandria database"}, "ground_state": {"method": "r²SCAN", "program": "dft", "energy_above_hull_meV_per_atom": 0}, "notes_on_the_results": {"notes": ["By their coarse meshes of k-points, the list's energies can be several meV off.", "The runs in the list of orders had another structure, spin state or filling of the orbitals than the ground state, so their energies don't measure the coupling of its spins.", "The lowest orders that were compared lie within 1 meV per magnetic atom of each other, so in this method the crystal would order only below about 10 K, if at all, unless other pairs of spins couple more strongly.", "The magnetic order is undecided, since the lowest states are too close to rank with confidence. One of them has opposed spins and no net moment, and the values are for another.", "This is the lowest state found from 15 collinear starts. The list's distances and energies, per Pu, are from rougher runs with fewer k-points, on one structure close to the final one. With the two compared states relaxed and with the full k-points, the best other state lies 0.1 meV per Pu higher. The gap depends on the order: in r²SCAN and on the same k-points, another state, with opposed spins and no net moment, has a gap that is 0.08 eV wider. The list leaves out further states, from +0.5 up.", "Parallel spins gain 125 meV per Pu on leaving the crystal's symmetry, under which the electrons share a degenerate level's orbitals equally. That comes from filling some of those orbitals rather than others, together with the distortion, and mostly from the filling if the atoms hardly move.", "Spin–orbit coupling, which the search of orders leaves out, splits an f shell's levels by itself, so the real crystal may gain nothing by distorting.", "A distortion to a lower symmetry shifts atoms by up to 0.01 Å, which is averaged out in the structure that is given."]}}